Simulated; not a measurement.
{"subject": "Diffusion of one Al adatom on bare rutile TiO₂(110)", "series": ["Adatoms on bare rutile TiO₂(110), in which the adatom changes", "Al adatoms on bare faces of compounds and semiconductors, in which the substrate changes"], "substrate": "The cell has Ti₃₆H₁₂O₇₈ and one adatom, in 10.97 × 10.97 Å at 72°, and is 25.6 Å high. The slab was cut from the bulk crystal, with 3 trilayers, of which the lowest is held. Its back has split water, which stands in for the crystal below. Its lattice constants are r²SCAN+rVV10's. Binding on this face swings with the number of layers. On the bare slab, split water is bound about 0.1 eV (8%) more strongly than the mean for six and seven layers, and NH₃ within 2% of it. The slab's highest filled level lies in its lower half, about 0.3 eV inside the upper half's gap. The clean slab was relaxed in each semilocal method, also from one random shake, which found nothing lower by over 0.02 eV.", "method": {"r²SCAN+rVV10": "Plane-wave PAW in the DFT code, with a cutoff of 570 eV (the middle of a smooth one), 2 × 2 k-points centred on Γ, Gaussian smearing of 0.01 eV extrapolated to zero, and a dipole correction. Spin is collinear, with a free moment. Each site and saddle is converged to 0.03 eV/Å on DFT's own forces, and each saddle's DFT curvature along its path is negative or nearly zero, unless a doubt says otherwise. Forces had an SCF tolerance of 1e-6 eV an atom, which is looser than the default. Each energy had the default, and the program's search for lower electronic states.", "rev-vdW-DF2": "Converged in the same way in the same cell, with a cutoff of 510 eV. Its points began at r²SCAN+rVV10's, and it had no search of its own for other sites or paths.", "PBEsol": "Converged in the same way in the same cell, with a cutoff of 510 eV. Its points began at r²SCAN+rVV10's, and it had no search of its own for other sites or paths.", "HSE06+D3(BJ)": "Single points on r²SCAN+rVV10's structures, at 510 eV, with the search for lower electronic states. D3 has its published weights, under which its coefficients can jump along a path, so the barriers are HSE06's without it. Only each route's highest saddle was repeated.", "search": "The learned potential PET-MAD-S v1.6.0, corrected to this case's 111 r²SCAN+rVV10 points, proposed the structures. From 16 unlike places it found 8 sites and traced 16 paths between sites. Exchange with the surface's atoms isn't covered. Every energy here is DFT's, but which sites a saddle joins, and the stability of each point in other directions, rest on that corrected potential. Further rounds let routes stop at minima beneath the surface that lie above the lowest site, but DFT converged no lower route, so the sites and routes are the earlier rounds'.", "left_out": "The energies have no zero-point or thermal part, and no spin–orbit coupling. The cell is neutral, and the surface has no defects but those named."}, "known_errors": ["Against 87 measured barriers on flat faces, mostly of metals, r²SCAN+rVV10's median error is 26% (0.08 eV), more often too high than too low, which misses our mark of 20%. Between cases that share an adatom or a substrate and differ by over 0.1 eV, it has the right order in 169 of 186 pairs, with a mean error of 47% of the mean difference. The measurements have errors too, and those of different laboratories sometimes differ severalfold. Only 9 of them aren't on metals (Ge(001), Si(001), TiO2(110), graphene), and there the median error is 31% (0.09 eV), or 26% in PBEsol.", "Against 26 measured adsorption energies of metal atoms, nearly all on metals, r²SCAN+rVV10's median error is 26% (0.53 eV; always guessing the measured median gives 15%), and it binds too strongly in 21. That misses our mark of 10%.", "A harder search from other starts, begun on another potential, was made for 19 random cases of this sort (4 slower ones, on the less symmetric faces above all, had not ended, and may do worse). It changed 1 of 18 barriers by over 0.03 eV (+0.12 eV), and 3 more had a value in only one of the searches. Rearranged structures are only met by chance, and it met one over 0.1 eV below the usual search's lowest in 4 of those cases. In one its lowest site was 0.1 eV (3%) lower.", "Thicker or wider slabs of this sort weren't tried with an adatom."], "meanings": "An adsorption energy is from the clean slab and the free atom, and is negative where the atom binds. A barrier for hopping is the highest saddle on the lowest route that was found from the adatom's lowest site to a copy of it, less that site's energy. A structure counts as rearranged, and not as a site, if an atom of the slab has left its place, or if the adatom lies over 2 Å below where it would touch the slab from above (by covalent radii).", "doubts": ["Some of these results are doubtful; see the notes after them."], "energies_eV": {"barrier for hopping, in the easiest direction": {"r²SCAN+rVV10": 0.728, "rev-vdW-DF2": 0.44, "PBEsol": 0.697, "HSE06": 0.233}, "barrier for hopping, in any other direction": {"r²SCAN+rVV10": 2.158, "rev-vdW-DF2": 1.802, "PBEsol": 1.979, "HSE06": 1.477}, "adsorption energy": {"r²SCAN+rVV10": -4.056, "rev-vdW-DF2": -3.774, "PBEsol": -4.013, "HSE06+D3(BJ)": -3.383}, "adsorption energy in the rearranged structure": {"r²SCAN+rVV10": -5.318}}, "agreement_between_methods": ["The barrier for hopping spans 0.495 eV among these 4 methods, or 94% of their mean size.", "The adsorption energy spans 0.673 eV among these 4 methods, or 18% of their mean size.", "They agree on the sign of each energy that more than one of them gives."], "rates_per_second": {"about": "At 25, 100, 250 and 400 °C, for crossing one copy of that saddle from the site that its barrier counts from, by transition-state theory with no tunnelling or recrossing. Every method takes r²SCAN+rVV10's prefactors, which treat the adatom alone, on a held slab, as a quantum harmonic oscillator. The prefactors haven't been checked against measurements, and an error of 0.1 eV in a barrier changes a rate 49-fold at 25 °C and 5.6-fold at 400 °C.", "hopping, in the easiest direction": {"prefactor": "1.5e14, 1.3e14, 1.2e14, 1.2e14 (from vibrations of 9.8, 11.6 and 14.2 THz at the site, and 1.1 and 13.5 THz across the saddle)", "r²SCAN+rVV10": "7.2e1, 1.9e4, 1.2e7, 4.2e8", "rev-vdW-DF2": "5.3e6, 1.5e8, 7.0e9, 6.0e10", "PBEsol": "2.4e2, 5.1e4, 2.4e7, 7.1e8", "HSE06": "1.7e10, 9.4e10, 6.9e11, 2.1e12", "fastest_over_slowest": "2.3e8, 4.8e6, 5.9e4, 5.1e3"}, "hopping, in any other direction": {"prefactor": "7.3e13, 6.4e13, 5.7e13, 5.4e13 (from vibrations of 9.8, 11.6 and 14.2 THz at the site, and 4.4 and 7.3 THz across the saddle)", "r²SCAN+rVV10": "2.4e-23, 4.6e-16, 9.2e-8, 3.8e-3", "rev-vdW-DF2": "2.5e-17, 2.9e-11, 2.5e-4, 1.7e0", "PBEsol": "2.6e-20, 1.2e-13, 4.9e-6, 8.2e-2", "HSE06": "7.9e-12, 7.2e-7, 3.3e-1, 4.7e2", "fastest_over_slowest": "3.2e11, 1.6e9, 3.6e6, 1.3e5"}}, "routes_in_r²SCAN+rVV10": {"barrier for hopping, in the easiest direction": "The route runs along the [001] rows. On the corrected potential the route has 3 moves, of 1.3, 2.9 and 1.3 Å, and advances by (2.4, 1.7) Å.", "barrier for hopping, in any other direction": "The route runs across the [001] rows. On the corrected potential the route has 4 moves, of 1.3, 1.3, 1.3 and 3.8 Å, and advances by (3.8, -5.2) Å."}, "sites_and_saddles_in_r²SCAN+rVV10": {"lowest site": {"nearest_neighbours_A": "2 O at 1.80, 1 O at 1.85, 1 Ti at 2.60", "height_over_the_clean_slab's_outermost_atom_A": 0.71, "most_displaced_atom_of_the_slab": "Ti, by 0.54 Å", "adatom's_Bader_charge_e": 1.79, "adatom's_Hirshfeld_moment_muB": 0.76, "cell's_moment_muB": 0.23, "atoms_around_the_adatom_A": "Al 0.00 0.00 0.00; O 1.65 -0.01 -0.71; O -0.49 -1.58 -0.71; O -0.62 0.85 -1.53; Ti 0.77 -1.06 -2.25; Ti -2.54 0.93 -2.13; Ti -0.11 2.70 -2.13; O -2.95 -0.94 -1.77; O 1.79 2.53 -1.77; Ti 3.00 0.93 -1.74; Ti -1.80 -2.58 -1.74; O 1.84 -2.51 -1.91; O 1.82 0.05 -3.27; O -0.60 -1.72 -3.27; O -2.04 2.78 -1.86"}, "saddle of the hop in the easiest direction": {"energy_over_the_lowest_site_eV": 0.728, "nearest_neighbours_A": "1 O at 1.74", "height_over_the_clean_slab's_outermost_atom_A": 1.8, "most_displaced_atom_of_the_slab": "Ti, by 0.18 Å", "adatom's_Bader_charge_e": 0.93, "adatom's_Hirshfeld_moment_muB": 0.0, "cell's_moment_muB": 0.5, "adatom's_rough_share_of_the_motion_along_the_path": 0.96, "atoms_around_the_adatom_A": "Al 0.00 0.00 0.00; O -0.13 -0.07 -1.74; O 2.22 1.65 -1.81; Ti 1.13 0.85 -3.01; Ti -1.40 -1.00 -2.98; O -2.50 -1.81 -1.81; O 2.24 -0.83 -2.91; O -0.14 2.42 -2.92; O -0.13 -2.57 -2.90; O -2.52 0.68 -2.91"}, "saddle of the hop in another direction": {"energy_over_the_lowest_site_eV": 2.158, "nearest_neighbours_A": "1 O at 2.10, 1 O at 2.11, 2 Ti at 2.77", "height_over_the_clean_slab's_outermost_atom_A": 0.84, "most_displaced_atom_of_the_slab": "O, by 0.22 Å", "adatom's_Bader_charge_e": 0.88, "adatom's_Hirshfeld_moment_muB": 0.11, "cell's_moment_muB": 1.0, "highest_filled_and_lowest_empty_level_at_the_sampled_k_points_from_the_vacuum_eV": {"r²SCAN+rVV10": [-5.48, -5.23], "HSE06+D3(BJ)": [-5.69, -4.83]}, "adatom's_rough_share_of_the_motion_along_the_path": 0.57, "atoms_around_the_adatom_A": "Al 0.00 0.00 0.00; O 0.68 -0.94 -1.75; O -0.71 0.96 -1.74; Ti 1.26 0.95 -2.27; Ti -1.29 -0.91 -2.28; O 3.09 -1.72 -0.83; O 0.70 -3.47 -0.83; O -0.73 3.50 -0.83; O -3.12 1.75 -0.83; Ti 1.89 -2.59 -1.89; Ti -1.92 2.62 -1.89; O 3.12 0.80 -1.96; O -1.71 -2.74 -1.96; O -3.15 -0.76 -1.95; O 1.68 2.77 -1.95"}, "other site 1": {"energy_over_the_lowest_site_eV": 0.467, "nearest_neighbours_A": "2 O at 1.89, 1 Ti at 2.80", "height_over_the_clean_slab's_outermost_atom_A": 1.37, "most_displaced_atom_of_the_slab": "Ti, by 0.36 Å", "adatom's_Bader_charge_e": 1.12, "adatom's_Hirshfeld_moment_muB": 0.0, "cell's_moment_muB": 0.5, "atoms_around_the_adatom_A": "Al 0.00 0.00 0.00; O 1.07 0.79 -1.34; O -1.07 -0.78 -1.34; Ti 0.00 0.00 -2.80; O 1.19 -1.62 -2.56; O -1.19 1.63 -2.57; Ti -2.38 -1.74 -2.41; Ti 2.38 1.75 -2.41"}, "rearranged structure": {"energy_over_the_lowest_site_eV": -1.262, "place": "beneath the surface", "nearest_neighbours_A": "3 O at 1.75, 1 O at 1.77, 1 O at 2.71, 2 Ti at 2.73, 1 Ti at 3.02", "height_over_the_clean_slab's_outermost_atom_A": -1.93, "most_displaced_atom_of_the_slab": "Ti, by 2.02 Å, with its neighbours 1 O at 1.83, 2 O at 1.88, 1 O at 1.94, 2 O at 2.18, 1 Ti at 2.76, 2 Ti at 2.88, 1 Al at 3.02, 2 Ti at 3.11 Å", "adatom's_Bader_charge_e": 2.57, "adatom's_Hirshfeld_moment_muB": 0.01, "cell's_moment_muB": 2.85, "atoms_around_the_adatom_A": "Al 0.00 0.00 0.00; O -0.67 0.92 -1.32; O -1.28 -0.86 0.81; O 1.21 0.97 0.81; O 0.99 -1.35 -0.58; O 1.12 -1.52 1.94; Ti -0.07 -2.55 0.98; Ti 2.45 -0.71 0.98; Ti -1.74 2.38 -0.64; O -0.82 -1.40 -2.63; O 1.59 0.36 -2.63; O -2.79 1.34 0.52; O -0.43 3.06 0.52; Ti 1.53 2.81 0.47; Ti -3.14 -0.61 0.47; Ti 1.14 -1.56 -2.60; Ti -1.96 0.12 -2.76; Ti 0.48 1.91 -2.76; O -3.12 -0.71 -1.32; O 1.62 2.76 -1.32; O 3.53 0.18 -0.55; O -1.24 -3.31 -0.55; O -0.79 1.09 -3.87; O 3.56 0.20 2.04; O -1.26 -3.34 2.04"}}, "clean_surface": {"band_edges_on_a_Γ_centred_2x2_mesh_from_the_vacuum_eV": {"r²SCAN+rVV10": [-7.53, -5.3], "HSE06+D3(BJ)": [-8.27, -4.88]}, "the_same_at_the_k_points_of_the_adatom's_runs,_which_can_miss_the_edges": {"r²SCAN+rVV10": [-7.53, -5.3], "HSE06+D3(BJ)": [-8.27, -4.88]}}, "free_atom": {"moment_muB": {"r²SCAN+rVV10": 1.0, "rev-vdW-DF2": 1.0, "PBEsol": 1.0, "HSE06+D3(BJ)": 1.0}}, "notes_on_the_results": {"doubts": ["The search met a structure in which the atom has gone beneath the surface, or displaced or reacted with its atoms, and which is 1.26 eV lower in r²SCAN+rVV10. So any barriers are those of a metastable adatom, and the barrier to that structure, which wasn't calculated, may be lower.", "For the rearranged structure, the program warned in r²SCAN+rVV10 that it couldn't confirm the electronic state as the lowest.", "In r²SCAN+rVV10 the lowest site, saddle of the hop in the easiest direction, other site 1 and rearranged structure have partly filled or nearly touching levels, so the energy and moment there may depend on the cell and the k-mesh, and no polaron was sought.", "For the lowest site and saddle of the hop in the easiest direction, the program warned in HSE06+D3(BJ) of excitonic instability.", "In HSE06+D3(BJ) the lowest site and saddle of the hop in the easiest direction have partly filled or nearly touching levels, so the energy and moment there may depend on the cell and the k-mesh, and no polaron was sought."]}, "run_times": ["r²SCAN+rVV10 relaxation of a clean slab (126 atoms): 224 s on 16 vCPUs (AMD EPYC).", "search for sites and paths on the learned potential PET-MAD-S v1.6.0 (127 atoms): 981 s on 16 vCPUs (Intel Xeon).", "r²SCAN+rVV10 single points that steer the search in the DFT code, 19 runs (127 atoms): 192 to 1,463 s each on 16 vCPUs (AMD EPYC, AMD EPYC 9755, Intel Xeon, Intel Xeon 6975P-C).", "search for sites and paths on the learned potential PET-MAD-S v1.6.0, corrected to the DFT points so far, 10 runs (127 atoms): 3,158 to 6,832 s each on 16 vCPUs (AMD EPYC, Intel Xeon).", "r²SCAN+rVV10 points that settle a minimum, and its search for lower states, in the DFT code, 4 runs (127 atoms): 844 to 3,215 s each on 16 vCPUs (Intel Xeon).", "r²SCAN+rVV10 points that settle a saddle, and its search for lower states, in the DFT code, 5 runs (127 atoms): 847 to 2,203 s each on 16 vCPUs (AMD EPYC, Intel Xeon).", "r²SCAN+rVV10 single points that steer the search in the DFT code, 2 runs (127 atoms): 20 to 22 s each on one H100.", "r²SCAN+rVV10 points that settle a saddle, and its search for lower states, in the DFT code (127 atoms): 385 s on one H100.", "r²SCAN+rVV10 points that settle a minimum, and its search for lower states, in the DFT code (127 atoms): 160 s on one H100.", "r²SCAN+rVV10 single point of a clean slab, with the search for lower states, in the DFT code (126 atoms): 165 s on 16 vCPUs (AMD EPYC).", "r²SCAN+rVV10 states of a free atom in the DFT code (1 atoms): 332 s on 8 vCPUs (AMD EPYC).", "r²SCAN+rVV10 single point of a clean slab, for its band edges, in the DFT code (126 atoms): 7 s on one H200.", "r²SCAN+rVV10 single points for the adatom's vibrations in the DFT code, 3 runs (127 atoms): 32 to 39 s each on one H100.", "rev-vdW-DF2 relaxation of a clean slab, 2 runs (126 atoms): 96 to 122 s each on 16 vCPUs (AMD EPYC).", "rev-vdW-DF2 single point of a clean slab, with the search for lower states, in the DFT code (126 atoms): 96 s on 16 vCPUs (AMD EPYC).", "rev-vdW-DF2 states of a free atom in the DFT code (1 atoms): 164 s on 8 vCPUs (AMD EPYC).", "rev-vdW-DF2 points that settle a minimum, and its search for lower states, in the DFT code (127 atoms): 61 s on one H100.", "rev-vdW-DF2 points that settle a saddle, and its search for lower states, in the DFT code, 2 runs (127 atoms): 82 to 178 s each on one H100.", "PBEsol relaxation of a clean slab, 2 runs (126 atoms): 41 to 105 s each on 16 vCPUs (AMD EPYC).", "PBEsol single point of a clean slab, with the search for lower states, in the DFT code (126 atoms): 71 s on 16 vCPUs (AMD EPYC).", "PBEsol states of a free atom in the DFT code (1 atoms): 78 s on 8 vCPUs (AMD EPYC).", "PBEsol points that settle a minimum, and its search for lower states, in the DFT code (127 atoms): 70 s on one H100.", "PBEsol points that settle a saddle, and its search for lower states, in the DFT code, 2 runs (127 atoms): 81 to 185 s each on one H100.", "HSE06+D3(BJ) single point of a clean slab, with the search for lower states, in the DFT code (126 atoms): 57 s on one H200.", "HSE06+D3(BJ) states of a free atom in the DFT code (1 atoms): 80 s on 8 vCPUs (AMD EPYC).", "HSE06+D3(BJ) single point of a clean slab, for its band edges, in the DFT code (126 atoms): 9 s on one H200.", "HSE06+D3(BJ) single points, with the search for lower states, in the DFT code (127 atoms): 563 s on one H100."]}